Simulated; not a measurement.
{"formula": "Ti5Os4Be", "space_group": "P4/mmm", "property": "relaxed structure and formation energy", "method": {"name": "r²SCAN", "program": "dft", "known_error": "On alloys and other crystals with few anions or none in our tests, it missed measured formation enthalpies by 0.05 eV per atom and volumes by 1.5% on average. Its competing phases and elements may have used any of our builds. Put on one zero, their energies agreed within 0.13 meV per atom in nine of ten, but about one magnetic run in fifty ended in another state."}, "notes": ["A learned potential took the relaxation's first steps, and DFT finished it. No distortion of lower symmetry was looked for, except any that an order of spins or orbitals brings, so the crystal may be unstable against one.", "The values with spin–orbit coupling rest on a further run, with no atom moved. All the others leave it out.", "The hull is built from a list of measured and predicted phases of these elements, in the same method. Most of those were relaxed by a learned potential and then loosely by DFT, which in a few left the potential's cell as it was.", "In our tests the cohesive energies of 22 transition metals missed by 0.4 eV per atom on average, and a compound carries its elements' errors in proportion.", "The states at the Fermi level are averaged over about 0.1 eV.", "A label such as Ti1 counts that element's sites, in the structure's order.", "The formation energy is relative to ω-Ti (lower in r²SCAN than its usual form), hcp Os and hcp Be.", "Our list of phases has no other structure of this formula, so none was compared."], "structure": {"cell": {"a": 3.073, "c": 15.088}, "sites": [["Ti", "1a", 0, 0, 0], ["Ti", "2g", 0, 0, 0.2041], ["Ti", "2g", 0, 0, 0.4071], ["Os", "2h", 0.5, 0.5, 0.1025], ["Os", "2h", 0.5, 0.5, 0.3079], ["Be", "1d", 0.5, 0.5, 0.5]], "relaxed_in": "r²SCAN", "before_relaxation": {"source": "a calculated one from the Alexandria database", "space_group": "P4/mmm", "cell": {"a": 3.088, "c": 15.142}, "sites": [["Ti", "1a", 0, 0, 0], ["Ti", "2g", 0, 0, 0.2046], ["Ti", "2g", 0, 0, 0.4078], ["Os", "2h", 0.5, 0.5, 0.1028], ["Os", "2h", 0.5, 0.5, 0.3086], ["Be", "1d", 0.5, 0.5, 0.5]]}}, "values": {"formation_energy_eV_per_atom": -0.69, "energy_above_hull_meV_per_atom": 13, "cohesive_energy_eV_per_atom": 6.66, "band_gap_eV": 0.0, "states_at_fermi_level_per_eV_per_atom": 0.15, "unenhanced_sommerfeld_coefficient_mJ_per_K2_per_mol_of_atoms": 0.35, "density_g_per_cm3": 11.76, "volume_Å3_per_atom": 14.25, "magnetic_order": "none", "formation_energy_with_spin_orbit_eV_per_atom": -0.682, "band_gap_with_spin_orbit_eV": 0.0, "states_at_fermi_level_with_spin_orbit_per_eV_per_atom": 0.12, "dimensions_of_bonding": 3, "is_polar": false, "nearest_neighbours_Å": {"Ti–Be": 2.59, "Ti–Os": 2.64}, "neighbours": {"Ti1": "8 Os at 2.67 Å and 6 Ti (4 at 3.07 and 2 at 3.08 Å)", "Ti2": "8 Os (4 at 2.66 and 4 at 2.68 Å) and 6 Ti (1 at 3.06, 4 at 3.07 and 1 at 3.08 Å)", "Ti3": "4 Be at 2.59 Å, 4 Os at 2.64 Å and 6 Ti (1 at 2.80, 1 at 3.06 and 4 at 3.07 Å)", "Os1": "8 Ti (4 at 2.66 and 4 at 2.67 Å) and 6 Os (4 at 3.07, 1 at 3.09 and 1 at 3.10 Å)", "Os2": "8 Ti (4 at 2.64 and 4 at 2.68 Å), 1 Be at 2.90 Å and 5 Os (4 at 3.07 and 1 at 3.10 Å)", "Be": "8 Ti at 2.59 Å and 2 Os at 2.90 Å"}, "shortest_distances_of_other_pairs_Å": {"Be–Be": 3.07}, "lowest_mixture_of_other_formulas": [{"formula": "TiOs", "space_group": "Pm-3m", "share_of_atoms": 0.617, "formation_energy_eV_per_atom": -0.806, "structure_is_from": "the Materials Project"}, {"formula": "Ti5Os2", "space_group": "R-3m", "share_of_atoms": 0.233, "formation_energy_eV_per_atom": -0.506, "structure_is_by_analogy": true}, {"formula": "TiOsBe4", "space_group": "F-43m", "share_of_atoms": 0.15, "formation_energy_eV_per_atom": -0.587, "structure_is_from": "OQMD"}], "energy_above_that_mixture_meV_per_atom": 13}, "notes_on_the_results": {"notes": ["The relaxed crystal is itself among the listed phases, one from Alexandria.", "No lower state came from starting with parallel spins.", "Its electrons could fill whole bands, but these overlap the next by at least 1.00 eV."]}, "run_times": {"relaxation_and_ground_state": ["The learned potential PET-MAD, first guess at the structure, which DFT may not use (10 atoms): 15 s on 4 vCPUs (AMD EPYC).", "r²SCAN single point, 5 runs (10 atoms): from 12 s (64 k-points, spin-polarised) to 28 s (676 k-points) on 4 vCPUs (Intel Xeon), summing to 1.7 min.", "r²SCAN relaxation (10 atoms, 288 k-points, 5 steps): 3 s on 16 vCPUs (AMD EPYC).", "r²SCAN single point with band energies (10 atoms, 324 k-points, bands at 162 k-points): 12 s on 16 vCPUs (Intel Xeon).", "r²SCAN single point with density of states (10 atoms, 162 k-points, 1,296-point k-mesh for the density of states): 30 s on 4 vCPUs (Intel Xeon).", "r²SCAN+SOC single point with density of states (10 atoms, 162 k-points, 1,296-point k-mesh for the density of states): 18 s on 16 vCPUs (Intel Xeon).", "Together these used 18 vCPU-minutes."]}}